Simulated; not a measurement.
{"formula": "La3Au2Zn9", "space_group": "Immm", "property": "Mössbauer parameters", "of": {"nucleus": "197Au"}, "method": {"name": "r²SCAN", "program": "dft", "known_error": "Those of linear gold(I) were 11 to 38% too small, and those of square-planar gold(III) up to 1.9 mm/s off, most of all where the measured one is near zero."}, "notes": ["Spin–orbit coupling is left out, which can move the gradients at and beside Au. In our tests it moved some heavy elements' by next to nothing, and Bi's in Bi₂Se₃ by over half.", "The line was fitted to shifts from −1.47 to +2.45 mm/s, so one outside that range may be further off."], "values": {"sites": {"Au": {"isomer_shift_mm_per_s": null, "quadrupole_splitting_mm_per_s": 2.05, "Vzz_1e21_V_per_m2": 17.6, "asymmetry": 0.79, "Vzz_axis": "along b"}}}, "structure": {"cell": {"a": 4.481, "b": 9.057, "c": 13.444}, "sites": [["La", "2a", 0, 0, 0], ["La", "4i", 0, 0, 0.3028], ["Au", "4h", 0, 0.2054, 0.5], ["Zn", "2d", 0.5, 0, 0.5], ["Zn", "8l", 0, 0.2827, 0.1333], ["Zn", "8l", 0, 0.3594, 0.3328]], "relaxed_in": "r²SCAN", "starting_structure": "a calculated one from the Alexandria database"}, "ground_state": {"method": "r²SCAN", "program": "dft", "energy_above_hull_meV_per_atom": 48, "magnetic_order": "none"}, "notes_on_the_results": {"notes": ["The parameters are for atoms at rest. Velocities are for the γ ray of 77.3 keV. The splitting has the sign of eQVzz, for the ground level's tabulated quadrupole moment Q of +547 mb (Stone, IAEA, INDC(NDS)-0833, 2021).", "At Au the isomer shift comes out as +3.43 mm/s.", "By Löwdin's projections in the DFT code, Au's d orbitals hold 9.70 electrons, and dxy + dx²−y² − (dxz + dyz)/2 − dz² is 0.00, with z along the axis of Vzz. These counts move charge from anions to cations, so they compare only between sites with like neighbours, and to about 0.03 electron. A positive imbalance makes Vzz more positive, but uneven p orbitals, which aren't counted, often outweigh it.", "The isomer shift is against a source in Pt, from the density at the nucleus by a straight line that is fitted to the measured shifts of 12 sites. It misses those by nearly a fifth of their range, so the shift isn't given as a value."]}, "run_times": {"this_property": ["r²SCAN single point with electric field gradients (14 atoms, 675 k-points): 2.1 min on 4 vCPUs (Intel Xeon).", "r²SCAN single point with electric field gradients on a coarser k-mesh as a check (14 atoms, 324 k-points): 57 s on 4 vCPUs (Intel Xeon).", "r²SCAN single point (14 atoms, 324 k-points): 21 s on 16 vCPUs (AMD EPYC).", "Together these used 18 vCPU-minutes."]}}